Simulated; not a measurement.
{"formula": "FeTiO3", "space_group": "P1", "property": "a first look at the mean thermal expansion and, from orthorhombic up, each axis's", "method": {"name": "quasi-harmonic phonons in a learned potential, starting from the crystal as relaxed in r²SCAN+U (U = 2.5 eV on Fe and 1.4 eV on Ti)", "program": "the learned potential PET-OMat", "settings": {"potential": "PET-OMat"}, "run_in": "PET-OMat", "by_quantity": ["bulk modulus: PET-OMat, Reuss's bound at 300 K, on a structure that the potential relaxed and DFT didn't", "Grüneisen parameter: PET-OMat, quasi-harmonic to first order, on a structure that the potential relaxed and DFT didn't, at 300 K", "heat capacity: PET-OMat, quasi-harmonic to first order, at constant pressure, on a structure that the potential relaxed and DFT didn't, at 300 K", "linear thermal expansion: PET-OMat, quasi-harmonic to first order, on a structure that the potential relaxed and DFT didn't, at 300 K; a mean over directions", "mean linear thermal expansion: PET-OMat, quasi-harmonic to first order, on a structure that the potential relaxed and DFT didn't; a mean over directions"], "in_general": "The potential, not DFT, relaxes the crystal, whose phonons are calculated with it pulled and pushed. Grüneisen's relation gives the expansion, at the volume of 0 K. A potential's phonons can change erratically with strain. Which axis expands most is often wrong. The potential gives the forces and stresses. Our own scripts relax the crystal and take its compliance and force constants by finite differences, phonopy interpolates those, and the scripts sum over the modes.", "caveats": ["This first-order formula was chosen here over the full quasi-harmonic one because it matched measured expansions better, and this crystal may have been among those compared."]}, "caution": "Some of these results are doubtful; see the notes after them.", "structure": {"cell": {"a": 5.078, "b": 5.108, "c": 5.515, "alpha": 116.76, "beta": 90.01, "gamma": 119.75}, "sites": [["Fe", "1a", 0, 0, 0], ["Fe", "1a", 0.2949, 0.5789, 0.8706], ["Ti", "1a", 0.501, 0.9979, 0.497], ["Ti", "1a", 0.7912, 0.5811, 0.374], ["O", "1a", 0.0818, 0.7764, 0.1919], ["O", "1a", 0.2027, 0.8017, 0.6663], ["O", "1a", 0.426, 0.5145, 0.2059], ["O", "1a", 0.585, 0.4562, 0.6677], ["O", "1a", 0.6946, 0.1242, 0.2058], ["O", "1a", 0.8633, 0.0686, 0.6753]], "relaxed_in": "r²SCAN+U (U = 2.5 eV on Fe and 1.4 eV on Ti)", "starting_structure": "a measured one from the Crystallography Open Database"}, "values": {"mean_linear_thermal_expansion_at_300_K_by_a_learned_potential_in_10⁻⁶/K": 11.4, "mean_linear_thermal_expansion_from_300_to_1000_K_by_a_learned_potential_in_10⁻⁶/K": 12.9, "mean_Grüneisen_parameter_at_300_K_by_a_learned_potential": 1.72, "thermal_pressure_coefficient_at_300_K_by_a_learned_potential_in_MPa/K": 5.17, "Reuss_bulk_modulus_at_300_K_by_a_learned_potential_in_GPa": "150.1 (and 154.5 at 0 K without vibrations)", "heat_capacity_at_constant_pressure_at_300_K_by_a_learned_potential_in_J/(K·mol_of_atoms)": 20.3, "thermal_expansion_along_a_at_300_K_by_a_learned_potential_in_10⁻⁶/K": 10.6, "thermal_expansion_along_b_at_300_K_by_a_learned_potential_in_10⁻⁶/K": 10.6, "thermal_expansion_along_c_at_300_K_by_a_learned_potential_in_10⁻⁶/K": 12.8}, "notes_on_the_results": {"notes": ["Thermal expansion, quasi-harmonic to first order, in the learned potential PET-OMat, which learned PBE. The potential itself relaxed the crystal, to 10.93 Å³ per atom and space group R-3, and every value here is for that structure, which DFT didn't relax. The phonons are on a dense mesh, with the crystal pulled and pushed a little. The axes are those of its cell in R-3, with a = 5.15 and c = 14.26 Å. The values along them are very unsure: the length of our pulls alone can part two equivalent directions by 10 × 10⁻⁶/K, as it did when hcp Zr was treated as orthorhombic. It leaves out electrons, spins, defects, melting and other changes of phase, and any anharmonicity beyond the modes' shift with strain. PET-OMat learned the oxides and fluorides of Fe with a Hubbard U. PET-OMat takes no spins as input, and learned mostly from parallel ones.", "Structure as PET-OMat, and not DFT, relaxed it: {\"group\": \"R-3\", \"cell\": {\"a\": 5.151, \"c\": 14.264}, \"sites\": [[\"Fe\", \"6c\", 0, 0, 0.1454], [\"Ti\", \"6c\", 0, 0, 0.3544], [\"O\", \"18f\", 0.0146, 0.3734, 0.9217]]} Neighbours: Fe has 6 O (3 at 2.12 and 3 at 2.22 Å) [FeO₆ octahedron, angles 76 to 101°]. Ti has 6 O (3 at 1.88 and 3 at 2.12 Å) [TiO₆ octahedron, uneven bonds, angles 80 to 103°]. O has 2 Ti at 1.88 and 2.12 Å and 2 Fe at 2.12 and 2.22 Å. The shortest Fe–Ti distance is 2.98 Å, Ti–Ti 3.03 Å and Fe–Fe 3.03 Å.", "At 300 K the mean linear coefficient is 11.4 × 10⁻⁶/K: 10.6 across c and 12.8 along c. The mean coefficient is 5.2 at 100 K, 9.5 at 200 K, 12.2 at 400 K, 12.7 at 500 K, 13.1 at 700 K, 13.4 at 1000 K and 13.5 at 1300 K, and averages 12.9 from 300 to 1000 K. The modes and the stiffness are kept as at 0 K, so a real crystal's coefficient usually rises further when hot.", "At 300 K the coefficient is the mean Grüneisen parameter, 1.72, times the heat capacity, 3.00 J/(K cm³), over three times the bulk modulus, 151.9 GPa by Reuss's bound, all at the volume that zero-point motion gives at 0 K. The first two multiply to the thermal pressure coefficient, by which the pressure rises at fixed volume: 5.17 MPa/K.", "The lowest third of the modes, at 159 cm⁻¹ on average and with 51% of their kinetic energy on Fe, have a Grüneisen parameter of 2.02, and add 5.3 × 10⁻⁶/K to the mean coefficient. For the middle third (303 cm⁻¹, 71% on O) those are 1.71 and 3.9, and for the highest (525 cm⁻¹, 85% on O) 1.27 and 2.1.", "If the cell were held, the thermal pressure would grow by 5.67 across c and 4.70 along c, in MPa/K. The compliances that turn that into strain, at the volume of 0 K, are S₁₁ + S₁₂ = 3.14, S₁₃ = −1.52 and S₃₃ = 6.40 per TPa.", "Zero-point motion changes the static crystal's volume by +0.85%, and warming to 300 K by a further +0.61%. That takes the bulk modulus from the static crystal's 154.5 GPa to 150.1. The heat capacity at 300 K is 19.9 J/(K·mol of atoms) at constant volume, and 20.3 at constant pressure."], "on_the_method": {"caveats": ["The phonons are on a dense mesh, with the crystal pulled and pushed a little. The axes are those of its cell in R-3, with a = 5.15 and c = 14.26 Å. The values along them are very unsure: the length of our pulls alone can part two equivalent directions by 10 × 10⁻⁶/K, as it did when hcp Zr was treated as orthorhombic. It leaves out electrons, spins, defects, melting and other changes of phase, and any anharmonicity beyond the modes' shift with strain."]}}, "run_times": {"this_calculation": ["The learned potential PET-OMat, relaxation (20 atoms): 11 s on 4 vCPUs (Intel Xeon).", "The learned potential PET-OMat, relaxation, and quasi-harmonic phonons in supercells (10-atom unit cell): 54 s on 4 vCPUs (Intel Xeon).", "Together these used 4.3 vCPU-minutes."]}}